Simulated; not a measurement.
{"formula": "Zr6RuIn", "space_group": "R-3", "property": "electric field gradients and quadrupole couplings", "method": {"name": "r²SCAN", "program": "dft", "known_error": "In our tests on 74 crystals, 83 quadrupole couplings of various elements lay typically 10% from the measured ones, and within 25% four times in five, though small ones can be far off."}, "notes": ["The gradients are for atoms at rest. Vzz is the tensor's principal value of largest size. A coupling is the size of eQVzz/h, for the isotope's tabulated quadrupole moment Q (Stone, IAEA, INDC(NDS)-0833, 2021).", "Spin–orbit coupling is left out, which can move the gradients at and beside In. In our tests it moved some heavy elements' by next to nothing, and Bi's in Bi₂Se₃ by over half."], "caution": "Some of these results are doubtful; see the notes after them.", "values": {"sites": {"Zr": {"Vzz_1e21_V_per_m2": 7.2, "asymmetry": 0.85, "isotope": "91Zr", "quadrupole_coupling_size_MHz": 30.7, "highest_NQR_line_MHz": 8.31}, "Ru": {"Vzz_1e21_V_per_m2": -0.72, "asymmetry": 0.0, "isotope": "101Ru", "quadrupole_coupling_size_MHz": 8.04, "highest_NQR_line_MHz": 2.41}, "In": {"Vzz_1e21_V_per_m2": -0.6, "asymmetry": 0.0, "Vzz_axis": "along c", "isotope": "115In", "quadrupole_coupling_size_MHz": 11.2, "highest_NQR_line_MHz": 1.87}}}, "structure": {"cell": {"a": 8.211, "c": 8.889}, "sites": [["Zr", "18f", 0.0185, 0.2409, 0.2166], ["Ru", "3a", 0, 0, 0], ["In", "3b", 0, 0, 0.5]], "relaxed_in": "r²SCAN", "starting_structure": "a calculated one from the Alexandria database"}, "ground_state": {"method": "r²SCAN", "program": "dft", "energy_above_hull_meV_per_atom": 80, "magnetic_order": "none"}, "notes_on_the_results": {"notes": ["By Löwdin's projections, In's p orbital along the axis of Vzz holds 0.91 electrons, and the two across it 0.92 each on average. These counts move charge from anions to cations, so they compare only between sites with like neighbours, and to about 0.03 electron. In our tests an imbalance of under 0.2 electron followed the gradient poorly.", "At Zr and Ru, a coarser mesh of k-points may change the gradient by up to a quarter, or by 0.04 × 10²¹ V/m² where it is small.", "Where the asymmetry is near 1, Vzz's sign and axis say little."]}, "run_times": {"this_property": ["r²SCAN single point with electric field gradients, 2 runs (8 atoms): 9 s (1,088 k-points) and 19 s (2,200 k-points) on 16 vCPUs (AMD EPYC).", "r²SCAN single point (8 atoms, 540 k-points): 31 s on 4 vCPUs (AMD EPYC).", "Together these used 9.5 vCPU-minutes."]}}